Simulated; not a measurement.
{"formula": "Gd3SbO3", "space_group": "C2/m", "property": "Mössbauer parameters", "of": {"nucleus": "121Sb"}, "method": {"name": "r²SCAN", "program": "dft", "known_error": "In our tests its isomer shifts missed 16 measured ones by 0.5 mm/s on average, and its quadrupole couplings missed 83 measured ones of various elements, three of them Sb's, by 10% in the median."}, "notes": ["The parameters are for atoms at rest. Velocities are for the γ ray of 37.13 keV. The coupling is eQVzz, for the ground level's tabulated quadrupole moment Q of −543 mb (Stone, IAEA, INDC(NDS)-0833, 2021).", "The hyperfine field rests on the calculated magnetic order, leaves out its orbital and dipolar parts, and isn't given as a value. At Sb in Pd₂MnSb it was 15% too large (Phys. Rev. C 13, OSTI 7362589).", "The isomer shift is against InSb, from the density at the nucleus by a straight line that is fitted to the measured shifts of 16 sites. In our tests that line put InSb itself at +0.47 mm/s, and not at zero. How well it ranks similar crystals hasn't been tested.", "Spin–orbit coupling is left out, which can move the gradients at and beside Gd and Sb. In our tests it moved some heavy elements' by next to nothing, and Bi's in Bi₂Se₃ by over half.", "The gradients are those of the magnetic state, whose order, uneven filling of the orbitals or slight distortion can give a site a gradient or an asymmetry that the structure's symmetry forbids.", "The remaining notes are on the crystal's structure and ground state.", "r²SCAN can choose the wrong magnetic order, or give one to a crystal that really has none."], "structure": {"cell": {"a": 13.265, "b": 3.913, "c": 11.856, "beta": 118.58}, "sites": [["Gd", "4i", 0.1195, 0, 0.4423], ["Gd", "4i", 0.1286, 0, 0.8995], ["Gd", "4i", 0.3442, 0, 0.7932], ["Sb", "4i", 0.3796, 0, 0.3188], ["O", "4i", 0.0632, 0, 0.1969], ["O", "4i", 0.3105, 0, 0.5903], ["O", "4i", 0.338, 0, 0.9869]], "relaxed_in": "r²SCAN", "starting_structure": "a measured one from the Crystallography Open Database"}, "values": {"sites": {"Sb": {"isomer_shift_mm_per_s": 1.37, "quadrupole_coupling_mm_per_s": -1.41, "Vzz_1e21_V_per_m2": 3.22, "asymmetry": 0.8, "Vzz_axis": "at 61° to its shortest bond (to Gd)", "contact_hyperfine_field_T": null}}}, "ground_state": {"method": "r²SCAN", "program": "dft", "energy_above_hull_meV_per_atom": 13, "magnetic_order": "antiferromagnetic"}, "notes_on_the_results": {"notes": ["At Sb the calculation gives a contact hyperfine field of size 0.1 T.", "By Löwdin's projections, Sb's valence shell holds 1.56 s and 4.05 p electrons, of which the p orbital along the axis of Vzz holds 1.35 electrons, and the two across it 1.35 each on average. These counts move charge from anions to cations, so they compare only between sites with like neighbours, and to about 0.03 electron. In our tests an imbalance of under 0.2 electron followed the gradient poorly. In a few test crystals an s electron was worth about −19 mm/s of shift, and a p electron +1.", "The remaining notes are on the crystal's structure and ground state.", "At its size, the gap in r²SCAN is typically 20 to 40% too narrow, by our tests, and can be under half the real one."]}, "run_times": {"this_property": ["r²SCAN single point with electric field gradients (28 atoms, 80 k-points, spin-polarised): 65 s on 16 vCPUs (AMD EPYC).", "r²SCAN single point (28 atoms, 80 k-points, spin-polarised): 1.7 min on 16 vCPUs (AMD EPYC).", "Together these used 44 vCPU-minutes."]}}